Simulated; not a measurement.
{"formula": "Ba2Pd3InSb4", "space_group": "P-4m2", "property": "Bader charges", "method": {"name": "r²SCAN+rVV10, with Bader's analysis of the density", "program": "our DFT code", "known_error": "In our tests on over 100 crystals, our DFT code's and VASP's mean charges of an element differed by 0.01 e in the median, and by about 0.3 e at most, in perchlorates, where our DFT code's match a calculation with all the electrons."}, "notes": ["Sites are numbered by element in the order of the structure's list, and are given only where an element's atoms differ by 0.05 e or more.", "A Bader charge is not an oxidation state: in a salt it's usually smaller, and in an alloy it also counts how the atoms share the space.", "Our own script averages the atoms' charges, and gives any maximum of the density on a bond between two like atoms of a non-metal or metalloid to those atoms.", "Electrons between the atoms, as in an electride, count as an atom's unless the density has a maximum there.", "The values leave out spin–orbit coupling."], "values": {"mean_charges_e": {"Ba": 1.28, "Pd": -0.63, "In": 0.33, "Sb": -0.25}, "charges_of_unlike_sites_e": {"Pd1": -0.54, "Pd2": -0.68, "Sb1": -0.03, "Sb2": 0.01, "Sb3": -0.49}, "mean_basin_volumes_Å3": {"Ba": 26.4, "Pd": 22.7, "In": 22.7, "Sb": 27.6}}, "structure": {"cell": {"a": 4.774, "c": 11.158}, "sites": [["Ba", "2g", 0, 0.5, 0.2569], ["Pd", "1a", 0, 0, 0], ["Pd", "2g", 0, 0.5, 0.6156], ["In", "1b", 0.5, 0.5, 0], ["Sb", "1c", 0.5, 0.5, 0.5], ["Sb", "1d", 0, 0, 0.5], ["Sb", "2g", 0, 0.5, 0.8562]], "relaxed_in": "r²SCAN+rVV10", "starting_structure": "a calculated one from the Alexandria database"}, "ground_state": {"method": "r²SCAN+rVV10", "program": "our DFT code", "energy_above_hull_meV_per_atom": 48, "magnetic_order": "none"}, "run_times": {"this_property": ["Our DFT code, r²SCAN+rVV10 single point with Bader charges (10 atoms, 384 k-points): 48 s on 4 vCPUs (AMD EPYC)."]}}